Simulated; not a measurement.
{"formula": "Ta7In", "space_group": "Cmmm", "property": "relaxed structure and formation energy", "method": {"name": "r²SCAN", "program": "dft", "known_error": "On alloys and other crystals with few anions or none in our tests, it missed measured formation enthalpies by 0.05 eV per atom and volumes by 1.5% on average. Its competing phases and elements may have used one too. Put on one zero, their energies agreed within 0.13 meV per atom in nine of ten, but about one magnetic run in fifty ended in another state."}, "notes": ["A learned potential took the relaxation's first steps, and DFT finished it. No distortion of lower symmetry was looked for, except any that an order of spins or orbitals brings, so the crystal may be unstable against one.", "The values with spin–orbit coupling rest on a further run, with no atom moved. All the others leave it out.", "The hull is built from a list of measured and predicted phases of these elements, in the same method. Most of those were relaxed by a learned potential and then loosely by DFT, which in a few left the potential's cell as it was.", "In our tests the cohesive energies of 22 transition metals missed by 0.4 eV per atom on average, and a compound carries its elements' errors in proportion.", "The states at the Fermi level are averaged over about 0.1 eV.", "A label such as Ta1 counts that element's sites, in the structure's order.", "The formation energy is relative to bcc Ta and tetragonal In.", "Our list of phases has no other structure of this formula, so none was compared."], "values": {"formation_energy_eV_per_atom": -0.008, "energy_above_hull_meV_per_atom": 0, "cohesive_energy_eV_per_atom": 7.27, "band_gap_eV": 0.0, "states_at_fermi_level_per_eV_per_atom": 0.71, "unenhanced_sommerfeld_coefficient_mJ_per_K2_per_mol_of_atoms": 1.68, "density_g_per_cm3": 15.57, "volume_Å3_per_atom": 18.41, "magnetic_order": "none", "formation_energy_with_spin_orbit_eV_per_atom": -0.011, "band_gap_with_spin_orbit_eV": 0.0, "states_at_fermi_level_with_spin_orbit_per_eV_per_atom": 0.75, "dimensions_of_bonding": 3, "is_polar": false, "nearest_neighbours_Å": {"Ta–Ta": 2.82, "Ta–In": 2.99}, "neighbours": {"Ta1": "12 Ta (8 at 2.85, 2 at 3.37 and 2 at 3.39 Å) and 2 In at 3.31 Å", "Ta2": "13 Ta (8 at 2.82 to 2.87 and 5 at 3.31 to 3.39 Å) and 1 In at 3.20 Å", "Ta3": "12 Ta at 2.82 to 3.55 Å and 2 In at 2.99 Å", "In": "12 Ta (8 at 2.99, 2 at 3.20 and 2 at 3.31 Å) and 2 In at 3.39 Å"}, "lowest_mixture_of_other_formulas": [{"formula": "Ta", "space_group": "P-42_1m", "share_of_atoms": 0.875, "formation_energy_eV_per_atom": -0.01, "lies_below_the_elements_reference": true, "structure_is_from": "the Materials Project"}, {"formula": "In", "share_of_atoms": 0.125}], "energy_above_that_mixture_meV_per_atom": 0}, "structure": {"cell": {"a": 6.612, "b": 13.126, "c": 3.395}, "sites": [["Ta", "2a", 0, 0, 0], ["Ta", "4i", 0, 0.2564, 0], ["Ta", "8q", 0.2315, 0.13, 0.5], ["In", "2b", 0.5, 0, 0]], "relaxed_in": "r²SCAN", "before_relaxation": {"source": "a guess, made by putting other elements into another crystal's structure, and relaxing or resizing it with learned potentials", "space_group": "Cmmm", "cell": {"a": 6.578, "b": 13.108, "c": 3.405}, "sites": [["Ta", "2a", 0, 0, 0], ["Ta", "4i", 0, 0.2532, 0], ["Ta", "8q", 0.2374, 0.1284, 0.5], ["In", "2b", 0.5, 0, 0]]}}, "notes_on_the_results": {"notes": ["The relaxed crystal is itself among the listed phases, one built by analogy with a form of Ta₇Mo.", "No lower state came from starting with parallel or opposed spins."]}, "run_times": {"relaxation_and_ground_state": ["The learned potential PET-MAD, first guess at the structure, which DFT may not use (8 atoms): 15 s on 4 vCPUs (AMD EPYC).", "r²SCAN single point, 11 runs (8 atoms): from 9 s (224 k-points, light settings) to 29 s (224 k-points, spin-polarised, light settings) on 4 vCPUs (AMD EPYC), summing to 3.1 min.", "r²SCAN relaxation, 2 runs (8 atoms): 8 s (256 k-points, 6 steps) and 13 s (576 k-points, 4 steps) on 16 vCPUs (AMD EPYC).", "r²SCAN single point with band energies (8 atoms, 288 k-points, bands at 250 k-points): 8 s on 16 vCPUs (AMD EPYC).", "r²SCAN single point with density of states (8 atoms, 150 k-points, 1,200-point k-mesh for the density of states): 9 s on 16 vCPUs (AMD EPYC).", "r²SCAN+SOC single point with density of states (8 atoms, 150 k-points, 1,200-point k-mesh for the density of states): 19 s on 16 vCPUs (AMD EPYC).", "Together these used 29 vCPU-minutes."]}}